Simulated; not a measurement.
{"film": "amorphous In–Ga–Zn oxide (In:Ga:Zn = 4:1:1)", "defect": "one added Cl", "series": "Added Cl atoms in amorphous In–Ga–Zn oxide (In:Ga:Zn = 4:1:1), from site to site", "method": "Plane-wave PAW DFT in our DFT code, at the one k-point (¼, ¼, ¼) and at the film's own fixed lattice. r²SCAN found the structures, with the middle of a smooth cutoff at 330 eV in the searches and then at 540 eV. HSE06, DD-PBE0 and HISS are single points at those structures, at 510 eV. DD-PBE0 has 1/ε∞ = 0.257 of exact exchange, by the film's calculated ε∞, and HISS is a double range-separated hybrid. An even number of electrons was relaxed without spin, and then tested for a lower magnetic state in r²SCAN, but not in the hybrids. \"HSE06, relaxed\" is no single point, but has each structure converged again in HSE06. At each charge DFT relaxed starting structures about the site. Where a first round of those gave a form of the wanted sort, with an even number of electrons, a learned potential proposed more. The lowest form of that sort was taken, which needn't be the lowest in the cell. Where hops were searched, it then settled, step by step, into any lower minimum that it reaches with its charge kept, either over less than 0.2 eV or, if that minimum is no hop away, by a way no higher than its lowest hop. The film wasn't annealed about it. Only the ion Cl⁻ was searched, between the film's atoms or in the place of an O that it pushes out. The first starts lay within about 3.5 Å of the chosen O, and were followed wherever they relaxed to. A formation energy has the Fermi level at the same method's conduction edge, counts Cl from ½Cl₂ at rest, and has Kumagai and Oba's correction for a charge's images. The edges are from a 2×2×2 mesh through Γ. Electrons that spread over more than a quarter of the atoms are the band's, and give no value. Atoms' charges and spins, lengths and harmonic wavenumbers are r²SCAN's, the last with all but the defect's own atoms held. A free energy adds the ideal gases, those atoms' modes and an O₂'s spin states, less the chosen O's three modes for each O of the film that those atoms include or replace, and no other change in the film's vibrations or edges. To see whether the glass itself had relaxed, each of r²SCAN's forms was undone and relaxed, which can miss a gain. A form one hop away wasn't, and may include one. It's the end of a hop that was recorded, and others may end lower. In, Ga and Zn count as bonded to O, F or N within 2.65, 2.35 and 2.5 Å, and to Cl within 0.35 more. Two anions are bonded within 2.1 Å, or 2.3 with Cl. A metal's count of O leaves out an added O₂. Its bond to O is broken or made if it passes that length by 0.15 Å on both sides. Coordinates are in Å from the middle of the defect's anions, or from the O that has most of a lone hole, as are a form's distances to the chosen site and to other forms. The film's change leaves out any atom that is added or taken out, with its bonds.", "film's_making": "The film is modelled by 7 cubic, periodic and stoichiometric cells of 174 atoms, with no surface and no hydrogen of their own. A learned potential cooled each from a melt, at 10 K/ps from 1,900 to 700 K, at no pressure. 1 more of this film's cells was dropped for beginning to crystallise. r²SCAN relaxed the cells to zero pressure, though a cube keeps a shear stress of about 1 GPa, and aged them: it put a vacancy (neutral, and +2) or a proton at each O, or a hydride beside each metal atom, relaxed, undid that and relaxed again, and kept any form that was over 0.04 eV lower with no O–O or metal–metal bond. A wider search can still find lower ones. A sputtered or ALD film isn't made so, and its structure may differ.", "known_errors": "At 30 sites of ten such defects in three compositions, r²SCAN's search was repeated with up to twice the starts and other random shakes. Of their 55 forms, 51 kept their energy within 0.05 eV. The other four differed by 0.3 to 0.5 eV (20 to 35% of r²SCAN's mean gap), two each way, so a search can miss a lower form. In cells four times as large, relaxed again in r²SCAN at the lower cutoff and with no new search, 55 formation energies moved by 0.13 eV, and 39 levels by 0.12 (root mean squares; both about 9% of that gap). Those of charged added O, of two holes and of two trapped electrons moved by up to 0.5. At the same structures, 16 r²SCAN levels differed in VASP by 0.04 eV, and 47 formation energies by 0.08 (root mean squares; 3 and 6% of that gap).", "lab_check": "No energy or level of this defect in an amorphous film was compared with a measurement, so those and their trends with composition are unchecked. In crystals, the enthalpies of making ZnCl₂, GaCl₃ and InCl₃ from their metals' oxides and Cl₂, with O₂ given off, were compared with measured ones, at 298 K and with r²SCAN's harmonic modes. HSE06's were 0.06 eV off for each Cl (a root mean square; 25% of these small enthalpies), within our bar of 0.2 eV, r²SCAN's 28%, DD-PBE0's 24% and HISS's 9%. HSE06's changes between metals were off by 12% of the measured changes, within our bar of 50%. None has dispersion, which would lower these open crystals, so errors may cancel there. HSE06's gap of amorphous InGaZnO₄ is 21% under measured ones, and DD-PBE0's and HISS's are 8 to 9% over.", "cell": {"atoms": "In48 Ga12 Zn12 O102", "side_Å": 13.23, "film's_density_g/cm³": 6.37}, "site": "cell 2, site 171, an O that was chosen at random, apart from its cell's others", "cell's_gap_eV": {"r²SCAN": 1.15, "HSE06": 2.21, "DD-PBE0": 2.96, "HISS": 3.09, "HSE06, relaxed": 2.27}, "calculated_static_permittivity_in_the_correction": 14.0, "charges": [{"charge": "−1", "starting_structures": "45", "it_is": "a chloride ion", "its_anions": [{"atom": "Cl", "its_metals_(and_how_many_O_each_has)": "In at 2.60 Å (5 O), In at 2.77 Å (5 O), In at 2.85 Å (5 O), In at 2.87 Å (5 O)", "Bader_charge_e": -0.71}], "from_the_chosen_site_Å": 5.24, "film's_change": {"furthest_move": "O by 1.73 Å", "move_over_0.5_Å": "9 O and 1 Zn", "bonds_broken": "4 In–O and 1 Zn–O", "bonds_made": "4 In–O and 1 Zn–O"}, "atoms_within_3.5_Å_xyz": "Cl 0.00 0.00 0.00; In 0.74 -0.40 -2.46; In 2.20 0.59 1.57; In -2.80 -0.14 0.50; In -0.56 -1.89 2.08; O 0.81 -0.52 2.81; O 2.10 1.02 -1.85; In -1.10 2.49 -1.32; O -2.03 -2.24 0.61; O 0.55 3.10 -0.20; O -0.60 1.23 -2.86; Zn -0.50 1.14 2.93; O -2.05 -0.09 2.45; O -2.58 1.90 -0.04; O 3.12 -0.95 0.33; O -3.00 -0.58 -1.58; O 1.00 -3.13 1.15", "its_own_atoms'_wavenumbers_cm⁻¹": [258, 188, 146], "formation_energy_eV": {"r²SCAN": -0.52, "HSE06": -0.22, "DD-PBE0": -0.58, "HISS": -0.68, "HSE06, relaxed": -0.26}, "of_which_the_images'_correction_in_r²SCAN_eV": 0.08, "to_add_for_a_free_energy_eV": {"against": "1 bar of Cl₂"}}], "notes": ["At charge −1, this is the form into which it settled while its hops were searched, 0.47 eV under the first search's lowest in r²SCAN."], "note_on_the_runs": "A run of rough relaxations has up to four, with the time of all and the steps of the longest.", "run_times": ["rough r²SCAN relaxations of a search, in our DFT code, 15 runs (174 to 175 atoms): 74 to 1,520 s each on 4 vCPUs (AMD EPYC, Intel Xeon).", "relaxations with a learned potential, and not DFT (175 atoms): 9 s on one shared H100.", "r²SCAN relaxation and single point, in our DFT code, 3 runs (174 to 175 atoms): 250 to 368 s each on 8 vCPUs (AMD EPYC, Intel Xeon).", "single points in HSE06, DD-PBE0, HISS, with the search for lower states, in our DFT code, 2 runs (175 atoms): 41 to 49 s each on one H100.", "HSE06 relaxation and single point, in our DFT code, 2 runs (175 atoms): 23 to 40 s each on one H100.", "r²SCAN force constants by finite differences, in our DFT code, 3 runs (174 to 175 atoms): 244 to 379 s each on 8 vCPUs (AMD EPYC, Intel Xeon).", "the molecule Cl₂ in each method, with its modes, in our DFT code (2 atoms): 248 s on 8 vCPUs (Intel Xeon).", "rough r²SCAN relaxations of a search, in our DFT code (174 atoms): 57 s on 8 vCPUs (AMD EPYC).", "single points in HSE06, DD-PBE0, HISS, with the search for lower states, in our DFT code (174 atoms): 53 s on one H200.", "HSE06 relaxation and single point, in our DFT code (174 atoms): 22 s on one H200.", "single points in r²SCAN, HSE06, DD-PBE0, HISS, with the search for lower states, in our DFT code (174 atoms): 131 s on one H200.", "single points in HSE06, with the search for lower states, in our DFT code (174 atoms): 41 s on one H200."]}